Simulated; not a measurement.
{"formula": "Ru2PdPt8", "space_group": "C2/m", "property": "Mössbauer parameters", "of": {"nucleus": "99Ru"}, "method": {"name": "r²SCAN", "program": "dft", "known_error": "In our tests its isomer shifts missed 11 measured ones by 0.06 mm/s on average, of a range of 1.9."}, "notes": ["The parameters are for atoms at rest. Velocities are for the γ ray of 89.4 keV. The coupling is eQVzz, for the excited level's tabulated quadrupole moment Q of +231 mb (Stone, IAEA, INDC(NDS)-0833, 2021).", "The hyperfine field rests on the calculated magnetic order, leaves out its orbital and dipolar parts, which can be as large, and isn't given as a value. In our tests on two oxides, with parallel spins, it was 0.9 and 2.9 times the measured one.", "The isomer shift is against Ru metal, from the density at the nucleus by a straight line that is fitted to the measured shifts of 11 sites. Four of those are complex ions, which we calculated in salts of our own choice. We haven't compared this nucleus's calculated couplings with measured ones.", "Spin–orbit coupling is left out, which can move the gradients at and beside Pt. In our tests it moved some heavy elements' by next to nothing, and Bi's in Bi₂Se₃ by over half.", "The gradients are those of the magnetic state, whose order, uneven filling of the orbitals or slight distortion can give a site a gradient or an asymmetry that the structure's symmetry forbids.", "The remaining notes are on the crystal's structure and ground state.", "The magnetic orders were compared without spin–orbit coupling, which is strong on Ru, and can change which is lowest."], "caution": "The crystal's structure or ground state is in some doubt; see the notes after the results.", "structure": {"cell": {"a": 14.126, "b": 3.888, "c": 6.198, "beta": 105.11}, "sites": [["Ru", "4i", 0.2708, 0, 0.3709], ["Pd", "2a", 0, 0, 0], ["Pt", "4i", 0.0945, 0, 0.4625], ["Pt", "4i", 0.1843, 0, 0.9171], ["Pt", "4i", 0.3612, 0, 0.8051], ["Pt", "4i", 0.4508, 0, 0.2697]], "relaxed_in": "r²SCAN", "starting_structure": "a calculated one from the Alexandria database"}, "values": {"sites": {"Ru": {"isomer_shift_mm_per_s": -0.29, "quadrupole_coupling_mm_per_s": -0.03, "Vzz_1e21_V_per_m2": -0.37, "asymmetry": 0.78, "Vzz_axis": "at 59° to its shortest bond (to Pt)", "contact_hyperfine_field_T": null}}}, "ground_state": {"method": "r²SCAN", "program": "dft", "energy_above_hull_meV_per_atom": 10, "magnetic_order": "antiferromagnetic"}, "notes_on_the_results": {"notes": ["At Ru the calculation gives a contact hyperfine field of size 15.1 T.", "By Löwdin's projections, Ru's d orbitals hold 7.16 electrons, and dxy + dx²−y² − (dxz + dyz)/2 − dz² is +0.01, with z along the axis of Vzz. These counts move charge from anions to cations, so they compare only between sites with like neighbours, and to about 0.03 electron. A positive imbalance makes Vzz more positive, but uneven p orbitals, which aren't counted, often outweigh it.", "The remaining notes are on the crystal's structure and ground state.", "Only some starts reach its moments, and DFT often gives such a metal moments that the real one lacks, so this one's may not be real.", "Spin–orbit coupling takes the ground state's largest spin moment from 0.61 to 0.39 μB."]}, "run_times": {"this_property": ["r²SCAN single point with electric field gradients, 2 runs (22 atoms, spin-polarised): 97 s (300 k-points) and 3.7 min (576 k-points) on 16 vCPUs (AMD EPYC).", "r²SCAN single point (22 atoms, 300 k-points, spin-polarised): 2.1 min on 16 vCPUs (AMD EPYC).", "Together these used 2.0 vCPU-hours."]}}